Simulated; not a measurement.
{"formula": "La3Ir3Ga8", "space_group": "Immm", "property": "relaxed structure and formation energy", "method": {"name": "r²SCAN", "program": "dft", "known_error": "On alloys and other crystals with few anions or none in our tests, it missed measured formation enthalpies by 0.05 eV per atom and volumes by 1.5% on average. Its competing phases and elements may have used any of our builds. Put on one zero, their energies agreed within 0.13 meV per atom in nine of ten, but about one magnetic run in fifty ended in another state."}, "notes": ["A learned potential took the relaxation's first steps, and DFT finished it. No distortion of lower symmetry was looked for, except any that an order of spins or orbitals brings, so the crystal may be unstable against one.", "The values with spin–orbit coupling rest on a further run, with no atom moved. All the others leave it out.", "The hull is built from a list of measured and predicted phases of these elements, in the same method. Most of those were relaxed by a learned potential and then loosely by DFT, which in a few left the potential's cell as it was.", "In our tests the cohesive energies of 22 transition metals missed by 0.4 eV per atom on average, and a compound carries its elements' errors in proportion.", "The states at the Fermi level are averaged over about 0.1 eV.", "A label such as La1 counts that element's sites, in the structure's order.", "The formation energy is relative to double hcp La, fcc Ir and α-Ga.", "Our list of phases has no other structure of this formula, so none was compared."], "values": {"formation_energy_eV_per_atom": -0.715, "energy_above_hull_meV_per_atom": 89, "cohesive_energy_eV_per_atom": 4.71, "band_gap_eV": 0.0, "states_at_fermi_level_per_eV_per_atom": 0.55, "unenhanced_sommerfeld_coefficient_mJ_per_K2_per_mol_of_atoms": 1.3, "density_g_per_cm3": 9.5, "volume_Å3_per_atom": 19.36, "magnetic_order": "none", "formation_energy_with_spin_orbit_eV_per_atom": -0.709, "band_gap_with_spin_orbit_eV": 0.0, "states_at_fermi_level_with_spin_orbit_per_eV_per_atom": 0.53, "dimensions_of_bonding": 3, "is_polar": false, "nearest_neighbours_Å": {"Ir–Ga": 2.56, "La–Ir": 3.06, "La–Ga": 3.13}, "neighbours": {"La1": "12 Ga (4 at 3.21 and 8 at 3.32 Å) and 4 Ir at 3.52 Å", "La2": "4 Ir (2 at 3.06 and 2 at 3.11 Å) and 10 Ga (4 at 3.13, 4 at 3.22 and 2 at 3.65 Å)", "Ir1": "4 Ga at 2.63 Å, 4 La at 3.06 Å and 4 Ir at 3.10 Å [distorted cuboctahedron]", "Ir2": "6 Ga (2 at 2.56 and 4 at 2.62 Å), 2 Ir at 3.10 Å and 4 La (2 at 3.11 and 2 at 3.52 Å)", "Ga1": "3 Ir (2 at 2.62 and 1 at 2.63 Å), 4 Ga (2 at 2.69, 1 at 2.77 and 1 at 2.99 Å) and 3 La (2 at 3.13 and 1 at 3.21 Å)", "Ga2": "1 Ir at 2.56 Å, 4 Ga (2 at 2.69, 1 at 2.72 and 1 at 2.77 Å) and 5 La (2 at 3.22, 2 at 3.32 and 1 at 3.65 Å)"}, "lowest_mixture_of_other_formulas": [{"formula": "La2Ir3Ga5", "space_group": "Ibam", "share_of_atoms": 0.536, "formation_energy_eV_per_atom": -0.831, "structure_is_from": "Alexandria"}, {"formula": "La2Ir3Ga9", "space_group": "Cmcm", "share_of_atoms": 0.25, "formation_energy_eV_per_atom": -0.731, "structure_is_by_analogy": true}, {"formula": "LaGa2", "space_group": "P6/mmm", "share_of_atoms": 0.214, "formation_energy_eV_per_atom": -0.819, "structure_is_from": "the Materials Project"}], "energy_above_that_mixture_meV_per_atom": 89}, "structure": {"cell": {"a": 4.309, "b": 10.014, "c": 12.56}, "sites": [["La", "2a", 0, 0, 0], ["La", "4i", 0, 0, 0.3267], ["Ir", "2d", 0.5, 0, 0.5], ["Ir", "4h", 0, 0.2225, 0.5], ["Ga", "8l", 0, 0.284, 0.1192], ["Ga", "8l", 0, 0.3642, 0.3304]], "relaxed_in": "r²SCAN", "before_relaxation": {"source": "a calculated one from the Alexandria database", "space_group": "Immm", "cell": {"a": 4.344, "b": 10.08, "c": 12.598}, "sites": [["La", "2a", 0, 0, 0], ["La", "4i", 0, 0, 0.3274], ["Ir", "2d", 0.5, 0, 0.5], ["Ir", "4h", 0, 0.2211, 0.5], ["Ga", "8l", 0, 0.2837, 0.1199], ["Ga", "8l", 0, 0.3655, 0.3304]]}}, "notes_on_the_results": {"notes": ["The relaxed crystal is itself among the listed phases, one built by analogy with a form of Lu₃Ir₃Ga₈.", "No lower state came from starting with parallel or opposed spins."]}, "run_times": {"relaxation_and_ground_state": ["The learned potential PET-MAD, first guess at the structure, which DFT may not use (14 atoms): 10 s on 4 vCPUs (AMD EPYC).", "r²SCAN single point, 4 runs (14 atoms): from 11 s (135 k-points, light settings) to 26 s (160 k-points, light settings) on 4 vCPUs, summing to 74 s.", "r²SCAN single point, 9 runs: from 13 s (14 atoms, 135 k-points, spin-polarised, light settings) to 53 s (28 atoms, 80 k-points, spin-polarised, light settings) on 16 vCPUs (Intel Xeon), summing to 3.8 min.", "r²SCAN relaxation (14 atoms, 135 k-points, 6 steps): 11 s on 16 vCPUs (AMD EPYC).", "r²SCAN single point with band energies (14 atoms, 160 k-points, bands at 135 k-points): 33 s on 16 vCPUs (Intel Xeon).", "r²SCAN single point with density of states (14 atoms, 81 k-points, 648-point k-mesh for the density of states): 14 s on 16 vCPUs (Intel Xeon).", "r²SCAN+SOC single point with density of states (14 atoms, 81 k-points, 648-point k-mesh for the density of states): 66 s on 16 vCPUs (Intel Xeon).", "Together these used 99 vCPU-minutes."]}}